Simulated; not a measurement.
{"fragment": "F", "formula": "F", "covered_by": "Si*, 18 in the cell, or 16.2 a nm²", "face": "Mo(321)", "about": "Part of a network of reactions for the thermal atomic layer deposition of Mo on itself. The slab was cut from the crystal at rev-vdW-DF2's lattice (a = 3.149 Å), and is 8.2 Å thick, with its lowest 45% of atoms held. It has narrow (110) terraces, between close-packed steps. In rev-vdW-DF2's tests of this slab with Cl, CO and an adatom, a finer k-mesh than the energies' moved an energy of adsorption by up to 0.02 eV (0.9%), a wider cell (where the site was the same) by 0.010 eV (0.5%), and more held layers by 0.007 eV (0.4%), where the percentages are of those energies' mean size.", "method": "Plane-wave PAW DFT in our DFT code. rev-vdW-DF2 made the structures and vibrations, from starts that learned potentials proposed, and r²SCAN+rVV10, optB88-vdW and RPBE are single points on those structures. optB88-vdW is close kin to rev-vdW-DF2, so their agreement shows little. RPBE has no dispersion, so it binds large fragments too weakly, to the slab and to each other. A star marks what is adsorbed. Energies are electronic, with no zero-point energy unless they say so. PET-MAD ran with D3 dispersion. The slab is Mo66, with its lowest 30 atoms held, in a cell of 1.11 nm² by 25 Å, with a dipole correction. Its k-mesh is 2×2 shifted for structures and 3×3 for energies, which are extrapolated from a Gaussian smearing of 0.2 eV. Each energy had a search for lower electronic states. rev-vdW-DF2's also tested for a magnet, and the other methods have spin only where it found one. In a bond or a structure the slab's atoms are marked (s) and the layer's (l), and z is from the slab's highest atom under the layer alone. Atoms count as bonded within 1.22 times the sum of their covalent radii plus 0.1 Å, and hollows of different stacking aren't told apart. Wavenumbers are with the slab held still, so by the reduced mass the stretch of a bond to one of its atoms is too low, by up to about half where that atom is much the lighter. The layer is held still too, so the stretch of a heavy atom's bond to one of its light atoms can be several times too low. The layer serves as the surface. Its atoms stay near their places in the lowest arrangement found in which all touch the slab, and none of the slab's moves by over about 1.8 Å. Each energy is taken against that layer alone. Whatever the equation names is added to the whole layer. Whether such a layer would form, or last at a process's temperature, isn't tested here.", "the_layer_alone_in_rev-vdW-DF2": {"copies_by_their_bonds": {"Si to 3 Mo": 5, "Si to 2 Mo": 4, "Si to 6 Mo": 4, "Si to 1 Mo": 2, "Si to 4 Mo": 2, "Si to 5 Mo": 1}, "contacts_of_bonding_length_between_copies": {"Si–Si": 29}}, "known_errors": ["Against 9 binding energies of H, O and small molecules on Ru, Rh and Ir, derived from measurements, the mean absolute error was 0.33 eV (29% of the mean size) in rev-vdW-DF2, 0.49 (43%) in r²SCAN+rVV10, 0.33 (29%) in optB88-vdW and 0.29 (25%) in RPBE. In rev-vdW-DF2, all of them were too strong. RPBE's error is mostly that of NH₃ and two alkanes, which it binds too weakly or not at all. In rev-vdW-DF2, 7 differences between them of over 0.2 eV (0.61 on average) were 25% off, and 100% had the right sign. So rev-vdW-DF2 missed our pass mark (0.2 eV and 25%, with differences under 50% off and 85% right in sign). Trends between faces are barely tested. No measured case had a halogen, a precursor or a large ligand, or was on Mo or a compound.", "That check is of clean faces. Among spectators only two values were checked, water's binding among O on Ru and CO's barrier to burning among O on Rh (with 0.44 of a layer, against the measured 0.5), and the mean absolute error was 0.18 eV (20% of the mean size) in rev-vdW-DF2, 0.33 (37%) in r²SCAN+rVV10, 0.18 (21%) in optB88-vdW and 0.27 (30%) in RPBE. These are too few for a pass.", "A lower arrangement may exist. A fragment that is no step's reactant has seldom had such a start.", "Of 161 random states and tops on covered faces, a search twice as long from another seed found one lower by over 0.1 eV for 29 (18%), by 1.12 eV at most, and only a higher one for 25. It found one for 1 of the 2 that had none.", "In 14 random cases with no spin in the narrower cells, VASP's r²SCAN+rVV10 gave the saddles' heights over their two ends within 0.008 eV of this program's on average (1.0% of their mean size), and 0.04 eV at worst."], "search": "The learned potential PET-MAD relaxed 32 starts. Another learned potential relaxed the lowest again, with more starts. DFT relaxed 5 of the proposed structures.", "reaction": "F(g) → F*", "its_energy_eV": {"covered": {"rev-vdW-DF2": -5.34, "r²SCAN+rVV10": -5.06, "optB88-vdW": -5.38, "RPBE": -4.95, "range": "0.43 eV, 8% of their mean size (0.32 eV without RPBE)", "signs": "agree"}, "clean": {"rev-vdW-DF2": -5.81, "r²SCAN+rVV10": -5.81, "optB88-vdW": -5.79, "RPBE": -5.36}}, "rise_from_the_clean_face_eV": {"rev-vdW-DF2": 0.47, "r²SCAN+rVV10": 0.74, "optB88-vdW": 0.42, "RPBE": 0.41, "range": "0.33 eV, 65% of their mean size (0.32 eV without RPBE)", "signs": "agree"}, "in_rev-vdW-DF2": {"bonded": "F to 1 Si", "bonded_on_the_clean_face": "F to 2 Mo", "bonds_to_the_slab_Å": {"F1–Si(l)": [1.62]}, "bader_charge_e": -0.86, "work_function_eV": {"the_layer_alone": 4.81, "with_it": 5.05}, "structure_Å": "F1 0.00 0.00 3.89; Si(l) 0.28 0.37 2.34"}, "doubts": ["Some of these results are doubtful; see the notes after them."], "notes_on_the_results": {"doubts": ["F* moves distant atoms of the slab or the layer by up to 0.62 Å, so its energy may include a change of the face itself."]}, "run_times": ["a search for a fragment's layers with the learned potential PET-MAD (92 atoms): 1,812 s on 16 vCPUs (AMD EPYC).", "anneals by molecular dynamics, and relaxations with a learned potential, and not DFT (84 atoms): 105 s on one shared H100.", "relaxations with a learned potential, and not DFT, 2 runs (84 to 85 atoms): 1 to 5 s each on one shared H100.", "rev-vdW-DF2 relaxation of a slab in our DFT code, 10 runs (84 to 85 atoms): 57 to 490 s each on 16 vCPUs (AMD EPYC, Intel Xeon).", "rev-vdW-DF2 single point on a slab in our DFT code, with a search for lower electronic states, 3 runs (84 to 85 atoms): 36 to 406 s each on 16 vCPUs (AMD EPYC, Intel Xeon).", "a search for a fragment's poses with the learned potential PET-MAD (85 atoms): 76 s on 16 vCPUs (AMD EPYC).", "r²SCAN+rVV10 single point on a slab in our DFT code, with a search for lower electronic states, 2 runs (84 to 85 atoms): 276 to 363 s each on 16 vCPUs (AMD EPYC, Intel Xeon).", "optB88-vdW single point on a slab in our DFT code, with a search for lower electronic states, 2 runs (84 to 85 atoms): 57 to 64 s each on 16 vCPUs (AMD EPYC).", "RPBE single point on a slab in our DFT code, with a search for lower electronic states, 2 runs (84 to 85 atoms): 60 to 126 s each on 16 vCPUs (AMD EPYC, Intel Xeon).", "rev-vdW-DF2 force constants of an adsorbate by finite differences in our DFT code (85 atoms): 129 s on 16 vCPUs (Intel Xeon)."]}